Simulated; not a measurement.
{"formula": "YAlSe3", "space_group": "Pm", "property": "orbital make-up of the electronic states", "method": {"name": "r²SCAN+rVV10, with Löwdin's projections of the states", "program": "our DFT code", "known_error": "In our tests on 61 crystals, our DFT code and VASP agreed within 0.05 eV on a centre and 1 point on a share nine times in ten, but another choice of orbitals often changes a share by 10 to 60% of itself, and typically moves a centre by 0.1 eV, or by 0.3 for an early metal's d and 0.7 for a metal's p."}, "notes": ["Our DFT code projects the states on free atoms' orbitals, made orthogonal by Löwdin's method, and our own script averages over energy, so counts and shares are approximate.", "A shell's centre is the mean energy of the middle 80% of its filled states, over all its element's atoms, and its marks are the means around their 10% and 90% points. Its count includes its share of the bonds, so a formally empty shell has one too.", "Energies are from the valence-band top, and states are counted down to −17 eV. A shell may have gaps between its marks, so its centre is a mean and needn't be a level. Weight in a distant band can pull a mark far out, and the centre too.", "The shares of the highest filled and the lowest empty state are means over any states that are degenerate with them. Those within 0.3 eV can differ, since a flatter band nearby can outweigh that state.", "The rest of the states lies in shells that aren't named, such as most elements' outer s, or in no orbital, as between the atoms. Most metals' empty p shells aren't projected on, so their neighbours' counts and shares take in part of that weight.", "The d shell of Y is wide enough to take in part of the neighbours' states, so its weight in the filled states can be too high.", "These states are calculated without spin–orbit coupling, which would split Se 4p.", "The remaining notes are on the crystal's structure and ground state.", "The gap in r²SCAN+rVV10 is typically 20 to 30% too narrow, by our tests."], "caution": "The crystal's structure or ground state is in some doubt; see the notes after the results.", "values": {"filled_shells": {"Y 4d": {"electrons_per_atom": 1.8, "centre_eV": null, "lower_mark_eV": null, "upper_mark_eV": -0.9}, "Al 3p": {"electrons_per_atom": 1.7, "centre_eV": null, "lower_mark_eV": null, "upper_mark_eV": -1.8}, "Se 4p": {"electrons_per_atom": 4.6, "centre_eV": -1.99, "lower_mark_eV": -4.2, "upper_mark_eV": -0.6}}, "shares_within_0.3_eV_of_the_valence_band_top_percent": {"Se 4p": 91, "Y 4d": 5, "Al 3p": 1, "the rest": 3}, "shares_within_0.3_eV_of_the_conduction_band_bottom_percent": {"Y 4d": 72, "Se 4p": 13, "Al 3p": 5, "the rest": 10}, "shares_of_the_highest_filled_state_percent": {"Se 4p": 93, "Y 4d": 5, "Al 3p": 1, "the rest": 2}, "shares_of_the_lowest_empty_state_percent": {"Y 4d": 73, "Se 4p": 9, "Al 3p": 8, "the rest": 11}}, "structure": {"cell": {"a": 8.766, "b": 3.881, "c": 10.061, "beta": 115.1}, "sites": [["Y", "1a", 0, 0, 0], ["Y", "1a", 0.1222, 0, 0.6799], ["Al", "1b", 0.188, 0.5, 0.4057], ["Al", "1b", 0.6724, 0.5, 0.7602], ["Se", "1a", 0.2527, 0, 0.2954], ["Se", "1a", 0.7655, 0, 0.6714], ["Se", "1b", 0.1715, 0.5, 0.9094], ["Se", "1b", 0.3729, 0.5, 0.6656], ["Se", "1b", 0.7789, 0.5, 0.0187], ["Se", "1b", 0.9486, 0.5, 0.4546]], "relaxed_in": "r²SCAN+rVV10", "starting_structure": "a calculated one from the Alexandria database"}, "ground_state": {"method": "r²SCAN+rVV10", "program": "our DFT code", "energy_above_hull_meV_per_atom": 64, "magnetic_order": "none"}, "notes_on_the_results": {"notes": ["Part of Y 4d lies far down, among the s bands, which pull its lower mark down to −10.7 eV, and can pull its centre too, which comes out at −2.82 eV, so neither is given as a value.", "Part of Al 3p lies far down, among the s bands, which pull its lower mark down to −12.7 eV, and can pull its centre too, which comes out at −5.66 eV, so neither is given as a value.", "The remaining notes are on the crystal's structure and ground state.", "Another structure of this formula, one from Alexandria in space group Pm too but with its atoms arranged differently, lies 39 meV per atom below the crystal."]}, "run_times": {"this_property": ["Our DFT code, r²SCAN+rVV10 single point with density of states (10 atoms, 84 k-points, 588-point k-mesh for the density of states): 31 s on 16 vCPUs (AMD EPYC)."]}}